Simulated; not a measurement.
{"formula": "BiGaIr2S6", "space_group": "P2_1/m", "property": "point defect", "of": {"defect": "Bi vacancy"}, "method": {"name": "HSE06 supercell at one k-point, with the atoms held where r²SCAN left them after a search in PBEsol, and corrected for its size", "program": "VASP 6.6.1, with our DFT code for the band gap and the permittivities, and pydefect 0.10.1 for the correction"}, "notes": ["Charges from +1 to −3 were calculated, in a supercell of 60 atoms whose images lie 10.6 Å apart. There, at one mean-value k-point, away from Γ, VASP relaxed 36 defect structures with PBEsol, and then, with r²SCAN, the best at each charge that the defect held. A relaxation stops, often at its first step in the second functional, once it is predicted to gain under 4 meV more in the first or 8 meV in the second, and that gain is counted. One that runs out of steps may have up to 50 meV left. The size correction (after Kumagai and Oba) uses a static permittivity of 13 to 26 by axis.", "At a charge of −1 or above, the vacancy's holes can bond the anions around it in many ways. So further starting structures brought those anions together, or moved one towards the empty site. The most promising new structures, if any, were also relaxed in r²SCAN, and count where it finds them clearly lower. A still lower one isn't ruled out.", "Only the nearest neighbours are listed, so longer bonds may be left out."], "caution": "Some of these results are doubtful; see the notes after them.", "structure": {"cell": {"a": 10.56, "b": 3.683, "c": 11.565, "beta": 116.24}, "sites": [["Bi", "2e", 0.0995, 0.25, 0.372], ["Ga", "2e", 0.6623, 0.25, 0.9211], ["Ir", "2e", 0.2516, 0.25, 0.7526], ["Ir", "2e", 0.4572, 0.25, 0.3532], ["S", "2e", 0.0499, 0.25, 0.7963], ["S", "2e", 0.2537, 0.25, 0.1446], ["S", "2e", 0.4587, 0.25, 0.7228], ["S", "2e", 0.6322, 0.25, 0.5699], ["S", "2e", 0.6399, 0.25, 0.107], ["S", "2e", 0.8554, 0.25, 0.3917]], "relaxed_in": "r²SCAN", "starting_structure": "a calculated one from the Open Quantum Materials Database"}, "values": {"host_band_gap_eV": 1.65, "stable_charges": null, "transition_levels": [{"charges": "+1/-1", "above_valence_band_eV": null, "below_conduction_band_eV": null}, {"charges": "-1/-3", "above_valence_band_eV": 0.67, "below_conduction_band_eV": 0.98}]}, "ground_state": {"method": "r²SCAN", "program": "our DFT code", "energy_above_hull_meV_per_atom": 28, "magnetic_order": "none"}, "notes_on_the_results": {"notes": ["VASP then ran HSE06 on five of the defect's structures and on the perfect cell, with the atoms held. Those are the states that were stable in r²SCAN or might become so, and the hybrid hasn't tested any other charge. The valence-band top is the perfect cell's highest level, moved by r²SCAN's step from its k-point to the true top, and the gap of 1.6 eV is HSE06's by our DFT code. These values leave out spin–orbit coupling, which narrows the ground state's gap by 0.07 eV.", "As the Fermi level rises through the gap, the defect's charge seems to go from +1 to −1, then −3. (+1/−1) isn't settled: at a charge of 0, its hole might trap itself in so polar a crystal, and no distortion that would trap it was calculated. Whatever that state's energy, the charges +1 and −1 cross 0.17 eV above the valence-band top and 1.47 eV below the conduction-band bottom, so the acceptor level is at least that deep. The charge of +1 may not be stable at all, since the state at a charge of 0 may lie lower. (−1/−3) lies 0.67 eV above the valence-band top and 0.98 eV below the conduction-band bottom. It takes more than one electron at once, but there the charge −2 lies 0.05 eV higher, so near that a negative U isn't shown.", "Counting from the valence-band top, the study from r²SCAN's energies, in the same gap, has (+1/−1) unsettled at 0.17 eV; (−1/−3) at 0.64 eV.", "At a charge of −3, its 7 nearest S (at first 2.64 to 3.19 Å away) move by up to 0.2 Å outwards and 0.2 Å inwards. At a charge of −1, its 7 nearest S (at first 2.64 to 3.19 Å away) move by up to 0.4 Å outwards and 0.8 Å inwards, and two S have formed a bond of 2.18 Å. At a charge of +1, one S atom nearby moves 2.1 Å, into the empty site, and then has 2 S at 2.09 to 2.14 Å.", "At a charge of +1, HSE06 leaves a force of 0.8 eV/Å, net of any in the perfect cell, on an atom, so that state might gain up to some tenths of an eV by relaxing.", "The remaining notes are on the crystal's structure and ground state.", "Spin–orbit coupling narrows the gap in r²SCAN little, if at all. In our tests on such compounds of Pb, Bi or Po, that gap was typically 20 to 30% narrower than HSE06's, which may itself be too wide."], "on_the_method": {"known_error": "This sort of defect wasn't checked systematically, but donors' levels deeper than 0.1 eV were 0.3 eV from measured ones on average, and anion vacancies' 0.5 eV."}}, "run_times": {"this_property": ["Our DFT code, r²SCAN single point (20 atoms, 24 k-points): 22 s on 4 vCPUs (AMD EPYC).", "Our DFT code, r²SCAN single point (20 atoms, 100 k-points): 16 s on 16 vCPUs (AMD EPYC).", "Our DFT code, HSE06 single point with band energies (20 atoms, 48 k-points, bands at 4 k-points): 3.1 min on 32 vCPUs (AMD EPYC).", "Our DFT code, r²SCAN single point with band energies (20 atoms, 70 k-points, bands at 4 k-points): 10 s on 16 vCPUs (AMD EPYC).", "Our DFT code, r²SCAN DFPT Γ-point phonons, permittivity and Born charges with their ground state (20 atoms, 70 k-points, further k-points of its own for the field's response): 3.5 min on 16 vCPUs (AMD EPYC).", "pydefect, finite-size charge corrections, 50 runs: 2 to 6 s each on 4 vCPUs (AMD EPYC), summing to 2.4 min.", "Its runs, timed or not, include those on the perfect crystal, and the semilocal search for the defect's structures."]}}